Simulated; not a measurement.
{"formula": "MnFe", "space_group": "Pmma", "property": "magnetic ground state among collinear orders", "method": {"name": "r²SCAN", "program": "dft", "known_error": "On metals of V to Ni other than oxides and halides in our tests, it told rightly whether a magnet has a net moment or is an antiferromagnet in 82 of 96, made strong magnets' net moments 14% too large on average, and gave moments to 13 of 22 that have no magnetic order."}, "notes": ["The moments are spins alone, and a site's is that within a sphere whose radius is about 0.4 of its atom's shortest bond.", "r²SCAN puts the magnetic metals Cr, Fe and Co too low in energy beside many of their compounds, so one that has been made can seem unstable, most of all where that element is among its competing phases.", "r²SCAN can give a metal moments that are too large, or that the real one lacks, and can choose the wrong order.", "r²SCAN's large moments on Mn made several metals' volumes over 5% too large in our tests."], "caution": "Some of these results are doubtful; see the notes after them.", "values": {"magnetic_order": "antiferromagnetic", "kind_of_order_is_decided_in_this_method": true, "net_moment_μB_per_formula_unit": 0.0, "site_moments_μB": {"Mn": [3.62, -3.62], "Fe": [2.87, -2.87]}, "list_of_orders": [{"order": "the ground state's order (spins opposed in none of the Fe–Fe pairs at 2.55 Å, none of the Mn–Mn pairs at 2.59 Å, none of the Fe–Mn pairs at 2.61 Å, all of the Mn–Mn pairs at 2.66 Å and all of the Fe–Mn pairs at 2.76 Å)", "energy_meV_per_magnetic_atom": -35}, {"order": "spins opposed in none of the Fe–Fe pairs at 2.55 Å, all of the Mn–Mn pairs at 2.59 Å, half of the Fe–Mn pairs at 2.61 Å, all of the Mn–Mn pairs at 2.66 Å and half of the Fe–Mn pairs at 2.76 Å", "energy_meV_per_magnetic_atom": -1.9}, {"order": "Fe opposed to Mn (spins opposed in none of the Fe–Fe pairs at 2.55 Å, none of the Mn–Mn pairs at 2.59 Å, all of the Fe–Mn pairs at 2.61 Å, none of the Mn–Mn pairs at 2.66 Å and all of the Fe–Mn pairs at 2.76 Å)", "energy_meV_per_magnetic_atom": 0}, {"order": "spins opposed in all of the Fe–Fe pairs at 2.55 Å, all of the Mn–Mn pairs at 2.59 Å, half of the Fe–Mn pairs at 2.61 Å, all of the Mn–Mn pairs at 2.66 Å and half of the Fe–Mn pairs at 2.76 Å (1.9 μB on Fe)", "energy_meV_per_magnetic_atom": 45}]}, "structure": {"cell": {"a": 4.276, "b": 2.666, "c": 4.684}, "sites": [["Mn", "2e", 0.25, 0, 0.1477], ["Fe", "2f", 0.25, 0.5, 0.632]], "relaxed_in": "r²SCAN", "starting_structure": "a calculated one from the Open Quantum Materials Database"}, "ground_state": {"method": "r²SCAN", "program": "dft", "energy_above_hull_meV_per_atom": 138}, "notes_on_the_results": {"notes": ["By their coarse meshes of k-points, the list's energies can be several meV off.", "Another structure of this formula, one from the Materials Project in space group P4/mmm, lies 23 meV per atom below the crystal.", "Spins are parallel out to 2.47 Å, and opposed in all of the Mn–Mn pairs at 2.55 Å and in none of the Fe–Mn pairs at 2.63 Å.", "This is the lowest state found from 29 collinear starts. The list's distances and energies, per Mn or Fe atom, are from rougher runs with fewer k-points, on the structure relaxed from parallel spins. With the two compared states relaxed and with the full k-points, this state lies 90 meV per Mn or Fe atom below the state that parallel spins led to. Some spins of a parallel start turned over by themselves, so there is no relaxed parallel state to compare with. The list leaves out further states, from +24 up.", "This order ends lower than in the list, after a relaxation that strains the crystal by up to 2.9% and shifts atoms by up to 0.11 Å."]}}